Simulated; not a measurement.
{"formula": "HfRuC", "space_group": "P-62m", "property": "electric field gradients and quadrupole couplings", "method": {"name": "r²SCAN", "program": "dft", "known_error": "In our tests on 74 crystals, 83 quadrupole couplings of various elements lay typically 10% from the measured ones, and within 25% four times in five, though small ones can be far off."}, "notes": ["The gradients are for atoms at rest. Vzz is the tensor's principal value of largest size. A coupling is the size of eQVzz/h, for the isotope's tabulated quadrupole moment Q (Stone, IAEA, INDC(NDS)-0833, 2021). A site's number counts its element's sites in the structure's order.", "Spin–orbit coupling is left out, which can move the gradients at and beside Hf. In our tests it moved some heavy elements' by next to nothing, and Bi's in Bi₂Se₃ by over half."], "caution": "Some of these results are doubtful; see the notes after them.", "values": {"sites": {"Hf": {"Vzz_1e21_V_per_m2": -4.97, "asymmetry": 0.61, "Vzz_axis": "at right angles to c (towards a neighbouring C)", "isotope": "177Hf", "quadrupole_coupling_size_MHz": 405, "highest_NQR_line_MHz": 83.4}, "Ru": {"Vzz_1e21_V_per_m2": 0.75, "asymmetry": 0.64, "isotope": "101Ru", "quadrupole_coupling_size_MHz": 8.34, "highest_NQR_line_MHz": 2.34}, "C1": {"Vzz_1e21_V_per_m2": -0.99, "asymmetry": 0.0}, "C2": {"Vzz_1e21_V_per_m2": -2.38, "asymmetry": 0.0}}}, "structure": {"cell": {"a": 6.274, "c": 3.268}, "sites": [["Hf", "3f", 0.4132, 0, 0], ["Ru", "3g", 0.7603, 0, 0.5], ["C", "1a", 0, 0, 0], ["C", "2d", "1/3", "2/3", 0.5]], "relaxed_in": "r²SCAN", "starting_structure": "a guess, made by putting other elements into a known structure and scaling its cell"}, "ground_state": {"method": "r²SCAN", "program": "dft", "energy_above_hull_meV_per_atom": 385, "magnetic_order": "none"}, "notes_on_the_results": {"notes": ["At Ru, C1 and C2, a coarser mesh of k-points may change the gradient by up to a quarter, or by 0.04 × 10²¹ V/m² where it is small."]}, "run_times": {"this_property": ["r²SCAN single point with electric field gradients (9 atoms, 4,225 k-points): 23 s on 16 vCPUs (AMD EPYC).", "r²SCAN single point with electric field gradients (9 atoms, 1,900 k-points): 42 s on 4 vCPUs (AMD EPYC).", "Together these used 8.9 vCPU-minutes."]}}